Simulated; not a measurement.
{"film": "amorphous InGaZnO₄ (cooled at 3 K/ps)", "defect": "one added H", "series": "Added H atoms in amorphous InGaZnO₄ (cooled at 3 K/ps), from site to site", "method": "Plane-wave PAW DFT in our DFT code, at the one k-point (¼, ¼, ¼) and at the film's own fixed lattice. r²SCAN found the structures, with the middle of a smooth cutoff at 330 eV in the searches and then at 540 eV. HSE06, DD-PBE0 and HISS are single points at those structures, at 510 eV. DD-PBE0 has 1/ε∞ = 0.275 of exact exchange, by the film's calculated ε∞, and HISS is a double range-separated hybrid. An even number of electrons was relaxed without spin, and then tested for a lower magnetic state in r²SCAN, but in the hybrids only at saddles with a narrow gap. \"HSE06, relaxed\" is no single point, but has each structure converged again in HSE06. At each charge DFT relaxed starting structures about the site, and for a full shell that stayed there a learned potential proposed more. The lowest form at the site was taken, which needn't be the lowest in the cell. Where hops were searched, it then settled, step by step, into any lower minimum that it reaches with its electrons kept, either over less than 0.2 eV or, if that minimum is no hop away, by a way no higher than its lowest hop. Values are for the settled form unless they say otherwise. H was searched throughout one sphere, of radius 3.5 Å about an O, so its forms lie at different places. At +1 it's a hydroxyl. At −1 it was searched as H⁻ on metal, and separately as a hydroxyl beside two electrons that metals trap within 4.2 Å of the H, and a level takes the lower of those in each method unless it says otherwise. That second search mostly began by drawing two metals together as the O between them made way. It had no learned potential, hops or settling, so how fast its form arises is unknown, and charge 0 wasn't started from it. A formation energy has the Fermi level at the conduction edge, counts O from ½O₂ and H from ½H₂ at rest, and has Kumagai and Oba's correction for a charge's images. A level (q/q′) is the Fermi level at which those charges tie. Levels are counted from the same method's conduction edge in the perfect cell, with its atoms at rest, so a negative one is in the gap and a positive one in the band. That edge is at Γ, from a 2×2×2 mesh. Electrons that spread over more than a quarter of the atoms are the band's, and give no value. Atoms' shares and charges, lengths and harmonic wavenumbers are r²SCAN's. A free energy adds the ideal gas and three modes for each atom that comes or goes, and no other change in the film's vibrations or edges. To see whether the glass itself had relaxed, each full shell's form was undone, with any missing O put back in the best of up to 25 holes. A form one hop away wasn't, and may include such a gain. It's the end of one of the lowest few hops, and others may end lower. In, Ga and Zn count as bonded to O within 2.65, 2.35 and 2.5 Å, and to H within 2.45, 2.2 and 2.25. A bond to O is broken or made if it passes that by 0.15 Å on both sides. Coordinates are in Å from the O, the vacant site, the H or the middle of two H.", "film's_making": "The film is modelled by 8 cubic, periodic and stoichiometric cells of 168 atoms, with no surface and no hydrogen of their own. A learned potential cooled each from a melt, at 3 K/ps from 1,900 to 700 K, at no pressure. r²SCAN relaxed the cells to zero pressure, though a cube keeps a shear stress of about 1 GPa, and aged them: it put a vacancy (neutral, and +2) or a proton at each O, or a hydride beside each metal atom, relaxed, undid that and relaxed again, and kept any form that was over 0.04 eV lower with no O–O or metal–metal bond. A wider search can still find lower ones. A sputtered or ALD film isn't made so, and its structure may differ.", "known_errors": "At 34 sites r²SCAN's search was repeated with twice the effort and another seed. Of their 60 forms, 49 kept their energy within 0.05 eV. Seven came out lower, by up to 0.4 eV (about 30% of r²SCAN's gap), and four higher, by up to 0.75. Forms in five compositions were relaxed again in cells eight times as large, in r²SCAN at the lower cutoff and with no new search. Some bare vacancies then gave their electrons to the band, and fell by 0.4 to 1.5 eV (30% of r²SCAN's gap or more), so the small cell can hold forms that a film wouldn't. They were all three neutral ones whose filled level lay within 0.3 eV of the conduction edge, three of 13 from there to 0.7, and seven of nine at +1 within 0.6, but none of 13 deeper forms. With electrons kept at the defect, 39 levels moved by 0.05 eV (root mean square; 4% of that gap), and 81 formation energies by 0.06, but 20 others, in which more than five atoms move over 0.5 Å, by 0.18 (15%). At the same structures, 16 r²SCAN levels differed in VASP by 0.04 eV, and 40 formation energies by 0.07 (root mean squares; 3 and 5% of the gap). From each method's conduction edge, 29 levels lay on average 0.57 eV higher in r²SCAN than in the RPA with G₀W₀'s edge, and 0.40 higher in HSE06 (19 and 14% of G₀W₀'s gap). DD-PBE0's and HISS's differed from the RPA's by 2 and 5% of it (root mean squares), though their gaps are 17% wider. Those tests were made before the hydroxyl was searched at −1. With about twice the starts its energy stayed within 0.05 eV at 17 of 24 sites, fell at six, by up to 0.3 eV (about 25% of r²SCAN's gap), and rose at one, by 0.4. A site then also starts from the whole cell's other minima, which lowered about one in eight, by a median of 0.3 eV and up to 1.2. Others may be missed by as much. In cells eight times as large, 20 forms with two electrons trapped beside one H were relaxed again too. Five of the nine whose filled level lay over r²SCAN's conduction edge or within 0.3 eV of it gave them to the band, but none of 11 deeper ones. With their electrons kept, their levels moved by 0.05 eV (root mean square; 3% of r²SCAN's gap). With the hydroxyl, 13 r²SCAN levels differed in VASP by 0.02 eV (2% of the gap), and 11 lay on average 0.57 eV over the RPA's, HSE06's 0.36 over, DD-PBE0's 0.04 under and HISS's 0.06 over (19, 12, 1 and 2% of G₀W₀'s gap). The correction for images puts its whole charge at the H, which by a model of two point charges lowers its level by about 0.02 eV.", "lab_check": "We found no measured thermodynamic level or formation energy of this defect in an amorphous film, so those and their trends with composition are unchecked. r²SCAN and HSE06 make H a shallow donor in crystalline ZnO, In₂O₃ and β-Ga₂O₃, as H or muonium is observed to be, while DD-PBE0 and HISS put its (+1/−1) level 0.3 eV under β-Ga₂O₃'s conduction edge. In dense amorphous InGaZnO₄ each method makes the lowest H⁺ stabler than the lowest H⁻ up to the conduction edge, in all eight cells, and in HSE06 no neutral atom was stable at any of 58 sites, as measured carriers and muons imply. A hydroxyl beside two trapped electrons, which was searched after that check, is stabler than the cell's lowest H⁺ at the edge in one of them in DD-PBE0 and HISS, and in none in r²SCAN or HSE06. With no bar set, H⁻'s filled level there (at the 50 or so sites where it stood out from the valence band) was on average 27% shallower in HSE06 than a measured state that grows with H but may be OH's, and 3 to 6% deeper in HISS and DD-PBE0. Five of hydrogen's harmonic wavenumbers in crystalline ZnO and In₂O₃ were 5.3% from measured ones in r²SCAN (root mean square, with the stretches' anharmonicity taken out), which just misses our bar of 5%. HSE06's gap of amorphous InGaZnO₄ is 21% under measured ones, and DD-PBE0's and HISS's are 8 to 9% over.", "cell": {"atoms": "In24 Ga24 Zn24 O96", "side_Å": 12.8, "film's_density_g/cm³": 5.88}, "site": "cell 8, site 156, an O that was chosen at random, apart from its cell's others", "cell's_gap_eV": {"r²SCAN": 1.43, "HSE06": 2.55, "DD-PBE0": 3.5, "HISS": 3.5, "HSE06, relaxed": 2.6}, "calculated_static_permittivity_in_the_correction": 12.8, "charges": [{"charge": "+1", "starting_structures": "54, of which 14 went to another place or bonding", "hydrogen_is": "a hydroxyl", "hydrogen": [{"nearest_O_Å": 0.969, "next_O_Å": 2.21, "between_those_O_Å": 3.02, "nearest_O's_metals": "Zn at 2.02 Å (4 O), In at 2.15 Å (6 O), In at 2.46 Å (6 O)", "Bader_charge_e": 0.57}], "from_the_chosen_site_Å": 0.78, "film's_change": {"furthest_move": "In by 0.89 Å", "move_over_0.5_Å": "1 In", "bonds_broken": "1 In–O", "bonds_made": "2 In–O"}, "atoms_within_3.5_Å_xyz": "H 0.00 0.00 0.00; O 0.49 -0.30 0.78; O -0.33 1.83 -1.20; O -2.35 -0.18 0.32; Zn 1.21 1.42 1.56; In 0.71 0.40 -2.50; In 1.40 -2.22 0.48; In -1.92 1.99 0.19; In -1.41 -0.99 2.18; O 1.73 -1.43 -1.68; Ga -2.44 -0.76 -1.46; O -1.10 -0.58 -2.69; O -0.52 2.28 1.82; O -0.80 -2.81 0.92; O 2.50 1.09 -1.58", "H's_wavenumbers_cm⁻¹": [3669, 876, 663], "formation_energy_eV": {"r²SCAN": -0.75, "HSE06": -0.49, "DD-PBE0": -0.1, "HISS": -0.11, "HSE06, relaxed": -0.45}, "of_which_the_images'_correction_in_r²SCAN_eV": 0.1}, {"charge": "0", "searched_without": "any start from the hydroxyl beside trapped electrons, which with one electron may be a form too, and the lowest", "starting_structures": "2, of which 1 gave electrons to the conduction band", "hydrogen_is": "H on metal", "hydrogen": [{"nearest_O_Å": 2.34, "its_metals": "Zn at 1.68 Å (4 O), Ga at 2.11 Å (5 O)", "Bader_charge_e": -0.19}], "from_the_chosen_site_Å": 2.15, "film's_change": {"furthest_move": "In by 0.78 Å", "move_over_0.5_Å": "1 In", "bonds_broken": "1 In–O", "bonds_made": "2 In–O"}, "formation_energy_eV": {"r²SCAN": 2.09, "HSE06": 2.53, "DD-PBE0": 2.59, "HISS": 2.8}}, {"charge": "−1", "searched_as": "H⁻ on metal", "starting_structures": "45, of which 8 went to another place or bonding and 9 gave electrons to the conduction band", "hydrogen_is": "H on metal", "hydrogen": [{"nearest_O_Å": 2.404, "its_metals": "Ga at 1.72 Å (5 O), Zn at 1.78 Å (4 O)", "Bader_charge_e": -0.49}], "from_the_chosen_site_Å": 2.22, "film's_change": {"furthest_move": "In by 0.84 Å", "move_over_0.5_Å": "1 In and 1 O", "bonds_broken": "1 In–O", "bonds_made": "3 In–O and 1 Ga–O"}, "atoms_within_3.5_Å_xyz": "H 0.00 0.00 0.00; Ga 0.83 -0.91 -1.21; Zn -1.20 0.69 1.11; O 0.15 0.70 -2.29; Ga 0.02 2.20 -1.16; O -2.22 -0.94 0.77; O 2.48 -0.15 -0.60; O 0.13 -0.02 2.59; O 1.13 -2.45 -0.02; O -0.64 2.61 0.51; O -0.80 -1.88 -1.84; In -1.18 -2.64 0.32; In -1.83 -0.11 -2.67; In 2.80 -1.54 0.97; O -2.71 1.41 -1.42; O 1.79 2.82 -0.84", "H's_wavenumbers_cm⁻¹": [1595, 802, 750], "highest_filled_Kohn–Sham_level_with_over_8%_on_H,_where_near_or_over_the_valence_edge_eV": {"r²SCAN": -0.71, "HSE06": -1.66, "DD-PBE0": -2.57, "HISS": -2.44, "HSE06, relaxed": -1.69}, "formation_energy_eV": {"r²SCAN": 1.48, "HSE06": 1.5, "DD-PBE0": 1.14, "HISS": 1.37, "HSE06, relaxed": 1.47}, "of_which_the_images'_correction_in_r²SCAN_eV": 0.1, "to_add_for_a_free_energy_eV": {"for its H, against 0.05 bar of H₂": {"100 °C": 0.31}}}, {"charge": "−1", "searched_as": "a hydroxyl beside two trapped electrons", "starting_structures": "98, of which 60 gave electrons to the conduction band, 12 went to another place or bonding and 1 trapped their charge elsewhere in the film, but the structure given came from a search of the whole cell, whose runs are in that one's record", "hydrogen_is": "a hydroxyl", "hydrogen": [{"nearest_O_Å": 0.968, "next_O_Å": 2.22, "between_those_O_Å": 2.98, "nearest_O's_metals": "Zn at 2.08 Å (3 O), In at 2.15 Å (6 O), In at 2.43 Å (6 O)", "Bader_charge_e": 0.57}], "trapped_electrons": {"of_the_highest_filled_level": "Ga with 3 O has 23% (and gains 0.75 e), Zn with 3 O has 21% (and gains 0.43 e)", "closest_of_those_metals": "Ga–Zn at 2.42 Å, against 3.04 in the perfect film"}, "from_the_chosen_site_Å": 0.79, "film's_change": {"furthest_move": "O by 2.97 Å", "move_over_0.5_Å": "5 O and 1 In", "bonds_broken": "3 In–O, 1 Ga–O and 2 Zn–O", "bonds_made": "7 In–O and 3 Ga–O"}, "atoms_within_3.5_Å_xyz": "H 0.00 0.00 0.00; O 0.50 -0.22 0.80; O -0.23 1.83 -1.24; O -2.25 -0.09 0.27; Zn 1.50 1.57 1.14; In 1.42 -2.14 0.50; In -1.75 2.06 0.17; In -1.39 -0.90 2.15; In 0.77 0.46 -2.57; O 1.77 -1.32 -1.68; Ga -2.36 -0.71 -1.48; O -0.73 -2.73 0.91; O -1.04 -0.56 -2.74; O -0.19 2.50 1.67", "H's_wavenumbers_cm⁻¹": [3684, 862, 688], "trapped_electrons'_Kohn–Sham_level_eV": {"r²SCAN": -0.54, "HSE06": -1.16, "DD-PBE0": -2.01, "HISS": -1.74, "HSE06, relaxed": -1.21}, "formation_energy_eV": {"r²SCAN": 0.61, "HSE06": 0.56, "DD-PBE0": 0.2, "HISS": 0.42, "HSE06, relaxed": 0.54}, "of_which_the_images'_correction_in_r²SCAN_eV": 0.05}], "level_(+1/−1)_from_the_conduction_edge_eV": {"r²SCAN": 0.68, "HSE06": 0.53, "DD-PBE0": 0.15, "HISS": 0.26, "HSE06, relaxed": 0.5}, "that_level_with_each_form_at_−1_eV": {"searched as H⁻ on metal": {"r²SCAN": 1.11, "HSE06": 1.0, "DD-PBE0": 0.62, "HISS": 0.74, "HSE06, relaxed": 0.96}, "searched as a hydroxyl beside two trapped electrons": {"r²SCAN": 0.68, "HSE06": 0.53, "DD-PBE0": 0.15, "HISS": 0.26, "HSE06, relaxed": 0.5}}, "stable_charge_at_the_conduction_edge,_before_any_hop": {"r²SCAN": "+1", "HSE06": "+1", "DD-PBE0": "+1", "HISS": "+1", "HSE06, relaxed": "+1"}, "those_methods_agree_on_it": true, "notes": ["At charge 0, in relaxed HSE06, the electrons lie in the conduction band, so there is no value.", "At charge 0, the program warns of gap_may_close in relaxed HSE06.", "At charge 0, relaxing in HSE06 led to another structure, with a move of 1.5 Å, so that has no value.", "In the second form at −1, the film doesn't go back once the defect is undone, but in r²SCAN stays 0.73 eV over where it began."], "note_on_the_runs": "A run of rough relaxations has up to four, with the time of all and the steps of the longest.", "run_times": ["rough r²SCAN relaxations of a search, in our DFT code, 31 runs (168 to 169 atoms): 58 to 531 s each on 8 vCPUs (AMD EPYC, Intel Xeon).", "relaxations with a learned potential, and not DFT, 2 runs (169 atoms): 6 to 7 s each on one shared H100.", "r²SCAN relaxation and single point, in our DFT code, 8 runs (168 to 169 atoms): 206 to 385 s each on 8 vCPUs (AMD EPYC, Intel Xeon).", "single points in HSE06, DD-PBE0, HISS, with the search for lower states, in our DFT code, 4 runs (168 to 169 atoms): 41 to 91 s each on one H200.", "HSE06 relaxation and single point, in our DFT code, 4 runs (168 to 169 atoms): 20 to 68 s each on one H200.", "r²SCAN force constants by finite differences, in our DFT code, 3 runs (169 atoms): 224 to 714 s each on 8 vCPUs (AMD EPYC, Intel Xeon).", "the molecule H₂ in each method, in our DFT code (2 atoms): 149 s on 8 vCPUs (AMD EPYC).", "rough r²SCAN relaxations of a search, in our DFT code, 27 runs (168 to 169 atoms): 123 to 3,472 s each on 4 vCPUs (AMD EPYC, Intel Xeon).", "single points in HSE06, DD-PBE0, HISS, with the search for lower states, in our DFT code (169 atoms): 50 s on one H100.", "HSE06 relaxation and single point, in our DFT code (169 atoms): 32 s on one H100.", "single points in r²SCAN, HSE06, DD-PBE0, HISS, with the search for lower states, in our DFT code (168 atoms): 112 s on one H200.", "single points in HSE06, with the search for lower states, in our DFT code (168 atoms): 37 s on one H200."]}